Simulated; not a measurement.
{"formula": "CsHgGa2Br8", "space_group": "R-3", "property": "relaxed structure and formation energy", "method": {"name": "r²SCAN+rVV10", "program": "dft"}, "notes": ["A learned potential took the relaxation's first steps, and DFT finished it. No distortion of lower symmetry was looked for, except any that an order of spins or orbitals brings, so the crystal may be unstable against one.", "The values with spin–orbit coupling rest on a further run, with no atom moved and the spins started along c. All the others leave it out.", "The hull is built from a list of measured and predicted phases of these elements, in the same method. Most of those were relaxed by a learned potential and then loosely by DFT, which in a few left the potential's cell as it was.", "A label such as Br1 counts that element's sites, in the structure's order.", "Our list of phases has no other structure of this formula, so none was compared.", "Its gap is called direct or indirect in the zone of the magnetic cell, which is twice as large as the crystal's primitive cell and folds its bands.", "r²SCAN+rVV10 can choose the wrong magnetic order, or give one to a crystal that really has none."], "caution": "Some of these results are doubtful; see the notes after them.", "values": {"formation_energy_eV_per_atom": -1.034, "energy_above_hull_meV_per_atom": 73, "cohesive_energy_eV_per_atom": 2.65, "band_gap_eV": 0.43, "gap_is_direct": false, "least_direct_gap_eV": 0.54, "density_g_per_cm3": 4.62, "volume_Å3_per_atom": 33.3, "magnetic_order": "antiferromagnetic", "kind_of_order_is_decided_in_this_method": true, "net_moment_μB_per_formula_unit": 0.0, "formation_energy_with_spin_orbit_eV_per_atom": -1.026, "band_gap_with_spin_orbit_eV": 0.43, "dimensions_of_bonding": 3, "is_polar": false, "nearest_neighbours_Å": {"Ga–Br": 2.33, "Hg–Br": 3.1, "Cs–Br": 3.77}, "neighbours": {"Cs": "12 Br (6 at 3.77 and 6 at 3.97 Å) [CsBr₁₂ cuboctahedron]", "Hg": "6 Br at 3.10 Å [HgBr₆ octahedron]", "Ga": "4 Br (1 at 2.33 and 3 at 2.34 Å) [GaBr₄ tetrahedron]", "Br1": "1 Ga at 2.33 Å and 3 Cs at 3.97 Å", "Br2": "1 Ga at 2.34 Å, 1 Hg at 3.10 Å (Ga–Br–Hg 120°) and 1 Cs at 3.77 Å"}, "lowest_mixture_of_other_formulas": [{"formula": "CsGaBr4", "space_group": "P2_1/c", "share_of_atoms": 0.5, "formation_energy_eV_per_atom": -1.416, "structure_is_by_analogy": true}, {"formula": "HgGaBr4", "space_group": "P-1", "share_of_atoms": 0.5, "formation_energy_eV_per_atom": -0.8, "structure_is_by_analogy": true}], "energy_above_that_mixture_meV_per_atom": 73}, "structure": {"cell": {"a": 6.882, "c": 29.226}, "sites": [["Cs", "3a", 0, 0, 0], ["Hg", "3b", 0, 0, 0.5], ["Ga", "6c", 0, 0, 0.2538], ["Br", "6c", 0, 0, 0.3336], ["Br", "18f", -0.0057, 0.3658, 0.4392]], "relaxed_in": "r²SCAN+rVV10", "before_relaxation": {"source": "a calculated one from the Alexandria database", "space_group": "R-3", "cell": {"a": 7.109, "c": 31.253}, "sites": [["Cs", "3a", 0, 0, 0], ["Hg", "3b", 0, 0, 0.5], ["Ga", "6c", 0, 0, 0.2515], ["Br", "6c", 0, 0, 0.3271], ["Br", "18f", 0.0034, 0.365, 0.4393]]}}, "notes_on_the_results": {"notes": ["Through its 6 Br, Hg shares corners with 6 Ga. Through its 4 Br, Ga shares corners with 3 Hg. That count leaves out Cs.", "The formation energy is relative to bcc Cs, solid Hg, α-Ga and solid Br₂.", "In r²SCAN+rVV10, a gap as narrow as this crystal's is often half the real one, or less."], "on_the_method": {"known_error": "On compounds with a large volume per atom in our tests, it missed measured formation enthalpies by 0.06 eV per atom and volumes by 1.7% on average. Its competing phases and elements may have used any of our builds. Put on one zero, their energies agreed within 0.13 meV per atom in nine of ten, but about one magnetic run in fifty ended in another state."}}, "run_times": {"relaxation_and_ground_state": ["The learned potential PET-MAD, first guess at the structure, which DFT may not use (12 atoms): 21 s on 4 vCPUs (AMD EPYC).", "r²SCAN+rVV10 single point, 3 runs (12 atoms): from 10 s (32 k-points, light settings) to 17 s (25 k-points, spin-polarised) on 4 vCPUs (Intel Xeon), summing to 41 s.", "r²SCAN+rVV10 single point, 4 runs (spin-polarised): from 6 s (12 atoms, 128 k-points) to 50 s (24 atoms, 16 k-points, light settings) on 16 vCPUs, summing to 82 s.", "r²SCAN+rVV10 relaxation, 4 runs (spin-polarised): from 16 s (12 atoms, 128 k-points, 2 steps) to 42 s (24 atoms, 64 k-points, 2 steps) on 16 vCPUs (Intel Xeon), summing to 96 s.", "r²SCAN+rVV10 single point with band energies, 3 runs (24 atoms, spin-polarised): from 40 s (16 k-points, bands at 14 k-points) to 3.7 min (64 k-points, bands at 30 k-points) on 16 vCPUs, summing to 5.2 min.", "r²SCAN+rVV10+SOC single point with band energies (24 atoms, 16 k-points, bands at 14 k-points): 2.2 min on 16 vCPUs (Intel Xeon).", "Together these used 2.8 vCPU-hours."]}}